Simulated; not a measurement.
{"formula": "CrSbO4", "space_group": "I4_1md", "property": "orbital make-up of the electronic states", "method": {"name": "r²SCAN+U (U = 1 eV on Cr), with Löwdin's projections of the states", "program": "our DFT code", "known_error": "In our tests on eleven compounds of Cr to Ni, VASP's U, which acts on other orbitals than our DFT code's, gave the d states 1 to 9 points more of the valence edge, in one made the lowest empty state another band's, and moved the d states' centre up by up to 0.4 eV and the anion's p down by up to 0.6 in the five where those were compared, while another choice of orbitals often changes a share by 10 to 60% of itself."}, "notes": ["Our DFT code projects the states on free atoms' orbitals, made orthogonal by Löwdin's method, and our own script averages over energy, so counts and shares are approximate.", "A shell's centre is the mean energy of the middle 80% of its filled states, over all its element's atoms, and its marks are the means around their 10% and 90% points. Its count includes its share of the bonds, so a formally empty shell has one too.", "What a shell has below the lowest energy that is counted, as in the 2s bands of N, O and F, is left out, so its count can be short.", "Energies are from the valence-band top, and states are counted down to −12 eV, or −17 for Sb 5s. A shell may have gaps between its marks, so its centre is a mean and needn't be a level. Weight in a distant band can pull a mark far out, and the centre too.", "The U lowers the filled states of the shell that it acts on and raises the empty ones, so these figures depend on its size.", "The shares of the highest filled and the lowest empty state are means over any states that are degenerate with them. Those within 0.3 eV can differ, since a flatter band nearby can outweigh that state.", "The rest of the states lies in shells that aren't named, such as most elements' outer s, or in no orbital, as between the atoms. Most metals' empty p shells aren't projected on, so their neighbours' counts and shares take in part of that weight.", "These states are calculated without spin–orbit coupling, which would split Sb 5p.", "The remaining notes are on the crystal's structure and ground state.", "In our tests on oxides, the gap in r²SCAN with a U missed measured ones by 0.5 eV on average, and was about as often too wide as too narrow.", "r²SCAN+U can choose the wrong magnetic order, or give one to a crystal that really has none."], "structure": {"cell": {"a": 6.512, "c": 6.127}, "sites": [["Cr", "4a", 0, 0, 0], ["Sb", "4a", 0, 0, 0.4874], ["O", "8b", 0, 0.1917, 0.7415], ["O", "8b", 0, 0.1955, 0.2452]], "relaxed_in": "r²SCAN+U (U = 1 eV on Cr)", "starting_structure": "a calculated one from the Alexandria database"}, "values": {"filled_shells": {"Cr 3d": {"electrons_per_atom": 4.0, "centre_eV": -2.39, "lower_mark_eV": -5.5, "upper_mark_eV": -0.4}, "Sb 5s": {"electrons_per_atom": 0.7, "centre_eV": -9.28, "lower_mark_eV": -10.6, "upper_mark_eV": -5.6}, "Sb 5p": {"electrons_per_atom": 1.1, "centre_eV": -6.04, "lower_mark_eV": -7.8, "upper_mark_eV": -3.6}, "O 2p": {"electrons_per_atom": 5.0, "centre_eV": -3.83, "lower_mark_eV": -6.9, "upper_mark_eV": -1.7}}, "shares_within_0.3_eV_of_the_valence_band_top_percent": {"Cr 3d": 51, "O 2p": 46, "the rest": 3}, "shares_within_0.3_eV_of_the_conduction_band_bottom_percent": {"Sb 5s": 37, "O 2p": 22, "Cr 3d": 8, "Sb 5p": 5, "the rest": 27}, "shares_of_the_highest_filled_state_percent": {"Cr 3d": 49, "O 2p": 49, "the rest": 2}, "shares_of_the_lowest_empty_state_percent": {"Sb 5s": 37, "O 2p": 20, "Cr 3d": 7, "Sb 5p": 5, "the rest": 30}}, "ground_state": {"method": "r²SCAN+U", "program": "our DFT code", "energy_above_hull_meV_per_atom": 0, "magnetic_order": "antiferromagnetic"}, "run_times": {"this_property": ["Our DFT code, r²SCAN+U single point with density of states (12 atoms, 6×6×6 k-mesh, 13×13×13 k-mesh for the density of states, spin-polarised): 88 s on 16 vCPUs (Intel Xeon)."]}}